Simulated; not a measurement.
{"formula": "BaSc(AsO4)2", "space_group": "C2/m", "property": "plasma frequency and Fermi velocity", "method": {"name": "r²SCAN", "program": "The DFT code and BoltzTraP2 26.3.1", "known_error": "In our tests on 28 metals, its plasma frequencies missed the measured ones by 13% in the median and were mostly too high, most of all in the magnets Fe and FeSn, at 1.7 and 2.6 times the measured."}, "notes": ["BoltzTraP2 interpolated the bands from 865 irreducible k-points. The sums over the Fermi surface are at 300 K, without spin–orbit coupling. The plasma frequency is Drude's, unscreened. All electrons are taken to have one mean free path λ, which isn't calculated. Correlations that make electrons heavier are left out.", "These are the figures of the magnetic order that is given, and can change much with that order.", "The remaining notes are on the crystal's structure and ground state.", "r²SCAN can give a metal moments that are too large, or that the real one lacks, and can choose the wrong order."], "caution": "The crystal's structure or ground state is in some doubt; see the notes after the results.", "values": {"plasma_frequency_eV": 1.04, "rms_fermi_velocity_1e5_m_per_s": 1.33, "resistivity_times_mean_free_path_1e-16_ohm_m2": 65.5, "lowest_plasma_frequency_eV": 0.4, "highest_plasma_frequency_eV": 1.53, "resistivity_times_mean_free_path_along_best_axis_1e-16_ohm_m2": 31.9, "resistivity_times_mean_free_path_along_worst_axis_1e-16_ohm_m2": 320, "spin_polarisation_of_current_percent": -100}, "structure": {"cell": {"a": 8.452, "b": 5.559, "c": 7.955, "beta": 93.81}, "sites": [["Ba", "2a", 0, 0, 0], ["Sc", "2c", 0, 0, 0.5], ["As", "4i", 0.3795, 0, 0.713], ["O", "4i", 0.247, 0, 0.5413], ["O", "4i", 0.3067, 0, 0.9028], ["O", "8j", 0.0096, 0.2498, 0.3043]], "relaxed_in": "r²SCAN", "starting_structure": "a calculated one from the Alexandria database"}, "ground_state": {"method": "r²SCAN", "program": "dft", "energy_above_hull_meV_per_atom": 117, "magnetic_order": "ferromagnetic", "kind_of_order_is_decided_in_this_method": false}, "notes_on_the_results": {"notes": ["The plasma frequency is 1.53 eV along b, 0.84 at 14° from [10−1] and 0.40 at 17° from [101], with a root mean square of 1.04.", "The resistivity times λ is 31.9 × 10⁻¹⁶ Ω m² along b, 88.2 at 13° from [10−1] and 320 at 17° from [101], with a harmonic mean of 65.5.", "The mean plasma frequency is 0.01 eV for the majority spin and 1.04 eV for the minority spin, which add in squares. In these sums the two spins have 0.00 and 0.36 states per eV and atom. With one relaxation time, the current's spin polarisation is 100%, in favour of the minority spin.", "The remaining notes are on the crystal's structure and ground state.", "The magnetic order is undecided, since the lowest states are too close to rank with confidence.", "The ground state's Fermi level lies about 0.5 eV below a gap of about 4.4 eV, with 1 hole between them for every 12 atoms. The crystal's carriers and moments are those of holes in its anions' p bands. A functional without exact exchange spreads such holes too far, and so can a hybrid on the same symmetric structure. A real crystal would probably trap them, on single anions or in bonds between two, and not be a magnetic metal."]}, "run_times": {"this_property": ["r²SCAN single point with band energies, 6 runs (12 atoms, 480 k-points, spin-polarised): from 23 s (bands at 115 k-points) to 41 s (bands at 433 k-points) on 16 vCPUs (AMD EPYC), summing to 3.4 min.", "BoltzTraP2, band interpolation and Boltzmann transport, 3 runs (12 atoms, 9 bands): from 5 s (115 irreducible k-points) to 7 s (865 irreducible k-points) on 4 vCPUs (AMD EPYC), summing to 17 s.", "Together these used 55 vCPU-minutes."]}}